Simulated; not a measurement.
{"formula": "Y3GeO7", "space_group": "C222_1", "property": "Bader charges", "method": {"name": "r²SCAN, with Bader's analysis of the density", "program": "our DFT code", "known_error": "In our tests on over 100 crystals, our DFT code's and VASP's mean charges of an element differed by 0.01 e in the median, and by about 0.3 e at most, in perchlorates, where our DFT code's match a calculation with all the electrons."}, "notes": ["Sites are numbered by element in the order of the structure's list, and are given only where an element's atoms differ by 0.05 e or more.", "A Bader charge is not an oxidation state: in a salt it's usually smaller, and in an alloy it also counts how the atoms share the space.", "Our own script averages the atoms' charges, and gives any maximum of the density on a bond between two like atoms of a non-metal or metalloid to those atoms.", "The remaining notes are on the crystal's structure and ground state.", "Where the moments lie on non-metals, the gap in r²SCAN can be far narrower than a hybrid functional's.", "r²SCAN can choose the wrong magnetic order, or give one to a crystal that really has none."], "caution": "The crystal's structure or ground state is in some doubt; see the notes after the results.", "structure": {"cell": {"a": 7.468, "b": 10.108, "c": 7.345}, "sites": [["Y", "4a", 0.0271, 0, 0], ["Y", "8c", 0.2289, 0.272, 0.7549], ["Ge", "4a", 0.4863, 0, 0], ["O", "4b", 0, 0.134, 0.25], ["O", "4b", 0, 0.5609, 0.25], ["O", "4b", 0, 0.8625, 0.25], ["O", "8c", 0.189, 0.3874, 0.0317], ["O", "8c", 0.1964, 0.3749, 0.4744]], "relaxed_in": "r²SCAN", "starting_structure": "a calculated one from the Alexandria database"}, "values": {"mean_charges_e": {"Y": 2.24, "Ge": 2.54, "O": -1.32}, "charges_of_unlike_sites_e": {"O1": -1.46, "O2": -1.36, "O3": -1.43, "O4": -1.11, "O5": -1.39}, "mean_basin_volumes_Å3": {"Y": 12.2, "Ge": 6.3, "O": 13.7}}, "ground_state": {"method": "r²SCAN", "program": "our DFT code", "energy_above_hull_meV_per_atom": 92, "magnetic_order": "ferromagnetic", "kind_of_order_is_decided_in_this_method": false}, "notes_on_the_results": {"notes": ["The remaining notes are on the crystal's structure and ground state.", "The magnetic order is undecided, since the lowest states are too close to rank with confidence.", "The gap depends on the order: in r²SCAN and on the same k-points, another state, with opposed spins and no net moment, has a gap that is 0.09 eV wider."]}, "run_times": {"this_property": ["Our DFT code, r²SCAN single point with Bader charges (22 atoms, 144 k-points, spin-polarised): 33 s on 16 vCPUs (AMD EPYC)."]}}